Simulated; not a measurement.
{"formula": "RaBe2P2", "space_group": "I4/mmm", "property": "spin–orbit splittings at the band edges", "method": {"name": "r²SCAN with spin–orbit coupling", "program": "dft", "known_error": "In our tests on 11 semiconductors with no atom heavier than tellurium, r²SCAN's split-off energies were typically 5% under the measured ones (in Carrier and Wei, arXiv:cond-mat/0403409), while its gaps are usually too narrow, and its spin splittings have had only one test against measurement (Sakano et al., arXiv:1205.3005)."}, "notes": ["The bands, and so the gap, were made self-consistent with spin–orbit coupling, with no atom moved.", "The crystal has an inversion, which with time reversal keeps every level twofold, so no band's spins are split.", "Coordinates of k are in the reciprocal axes of the conventional cell.", "The remaining notes are on the crystal's structure and ground state.", "Nearly all the compounds of Ra from which the hull is built are copies of like elements' compounds, so a missing competing phase is likelier than usual."], "structure": {"cell": {"a": 3.796, "c": 13.127}, "sites": [["Ra", "2a", 0, 0, 0], ["Be", "4d", 0, 0.5, 0.25], ["P", "4e", 0, 0, 0.3432]], "relaxed_in": "r²SCAN", "starting_structure": "a guess, made by putting other elements into another crystal's structure, with its cell estimated from like compounds, by learned potentials and a fit to DFT's volumes"}, "values": {"r²SCAN_gap_without_the_coupling_eV": 0.7, "r²SCAN_gap_with_the_coupling_eV": 0.64, "valence_top_at": "Γ", "conduction_bottom_at": "zone-boundary point k = (0, 0, 1)", "valence_split_off_energy_eV": 0.3, "valence_spin_splitting_meV": 0, "valence_spin_splitting_coefficient_α_eV_Å": 0, "conduction_spin_splitting_meV": 0, "conduction_spin_splitting_coefficient_α_eV_Å": 0}, "ground_state": {"method": "r²SCAN", "program": "dft", "energy_above_hull_meV_per_atom": 0, "magnetic_order": "none"}, "notes_on_the_results": {"notes": ["Without the coupling, the valence edge at Γ has three levels within 106 meV. With it, the second pair of levels there lies 22 meV lower than the first, and the third 323 meV lower. That fits one threefold level which the crystal field has split, with a split-off energy of 298 meV, though the levels' orbitals weren't examined.", "Without the coupling, the conduction edge isn't a threefold level that lies clear of the other bands, so it gets no split-off energy.", "The remaining notes are on the crystal's structure and ground state.", "At its size, the gap in r²SCAN is typically 20 to 40% too narrow, by our tests, and can be under half the real one."]}, "run_times": {"this_property": ["r²SCAN+SOC single point with band energies (5 atoms, 147 k-points, with a search for the band edges over many further k-points): 18 s on 16 vCPUs (Intel Xeon)."]}}